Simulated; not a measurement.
{"formula": "Na3LiTi2Se6", "space_group": "C2/m", "property": "spin–orbit splittings at the band edges", "method": {"name": "r²SCAN with spin–orbit coupling", "program": "dft", "known_error": "In our tests on 11 semiconductors with no atom heavier than tellurium, r²SCAN's split-off energies were typically 5% under the measured ones (in Carrier and Wei, arXiv:cond-mat/0403409), while its gaps are usually too narrow, and its spin splittings have had only one test against measurement (Sakano et al., arXiv:1205.3005)."}, "notes": ["The bands, and so the gap, were made self-consistent with spin–orbit coupling, with no atom moved.", "The crystal has an inversion, which with time reversal keeps every level twofold, so no band's spins are split.", "Coordinates of k are in the reciprocal axes of the conventional cell."], "caution": "Some of these results are doubtful; see the notes after them.", "structure": {"cell": {"a": 6.621, "b": 11.491, "c": 7.153, "beta": 108.08}, "sites": [["Na", "2a", 0, 0, 0], ["Na", "4g", 0, 0.341, 0], ["Li", "2d", 0, 0.5, 0.5], ["Ti", "4h", 0, 0.1688, 0.5], ["Se", "4i", 0.2165, 0, 0.71], ["Se", "8j", 0.2486, 0.3226, 0.7127]], "relaxed_in": "r²SCAN", "starting_structure": "a calculated one from the Alexandria database"}, "values": {"r²SCAN_gap_without_the_coupling_eV": 0.83, "r²SCAN_gap_with_the_coupling_eV": 0.72, "valence_top_at": "Γ", "conduction_bottom_at": "zone-boundary point k = (0, 1, 0)", "valence_spin_splitting_meV": 0, "valence_spin_splitting_coefficient_α_eV_Å": 0, "conduction_spin_splitting_meV": 0, "conduction_spin_splitting_coefficient_α_eV_Å": 0}, "ground_state": {"method": "r²SCAN", "program": "dft", "energy_above_hull_meV_per_atom": 0, "magnetic_order": "none"}, "notes_on_the_results": {"notes": ["Without the coupling, the valence edge at Γ has three levels within 471 meV. With it, the second pair of levels there lies 190 meV lower than the first, and the third 686 meV lower. The closest fit to one threefold level has a split-off energy of 415 meV. That doesn't count as a value, since levels so far apart may be unrelated, and fit by chance.", "Without the coupling, the conduction edge isn't a threefold level that lies clear of the other bands, so it gets no split-off energy.", "The remaining notes are on the crystal's structure and ground state.", "At its size, the gap in r²SCAN is typically 20 to 40% too narrow, by our tests, and can be under half the real one."]}, "run_times": {"this_property": ["r²SCAN+SOC single point with band energies (12 atoms, 4×4×4 k-mesh, with a search for the band edges over many further k-points): 16 s on 16 vCPUs (Intel Xeon)."]}}